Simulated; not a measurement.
{"formula": "Y5Sn2Sb2", "space_group": "Cmce", "property": "plasma frequency and Fermi velocity", "method": {"name": "r²SCAN+rVV10", "program": "The DFT code and BoltzTraP2 26.3.1", "known_error": "In our tests on 28 metals, its plasma frequencies missed the measured ones by 13% in the median and were mostly too high, most of all in the magnets Fe and FeSn, at 1.7 and 2.6 times the measured."}, "notes": ["BoltzTraP2 interpolated the bands from 552 irreducible k-points. The sums over the Fermi surface are at 300 K, without spin–orbit coupling. The plasma frequency is Drude's, unscreened. All electrons are taken to have one mean free path λ, which isn't calculated. Correlations that make electrons heavier are left out.", "These are the figures of the magnetic order that is given, and can change much with that order."], "caution": "The crystal's structure or ground state is in some doubt; see the notes after the results.", "structure": {"cell": {"a": 15.334, "b": 8.117, "c": 8.142}, "sites": [["Y", "4a", 0, 0, 0], ["Y", "16g", 0.1353, 0.1658, 0.3362], ["Sn", "8f", 0, 0.1366, 0.6363], ["Sb", "8d", 0.2027, 0, 0]], "relaxed_in": "r²SCAN+rVV10", "starting_structure": "a calculated one from the Alexandria database"}, "values": {"plasma_frequency_eV": 1.71, "rms_fermi_velocity_1e5_m_per_s": 2.38, "resistivity_times_mean_free_path_1e-16_ohm_m2": 45.3, "lowest_plasma_frequency_eV": 1.07, "highest_plasma_frequency_eV": 2.0, "resistivity_times_mean_free_path_along_best_axis_1e-16_ohm_m2": 34.0, "resistivity_times_mean_free_path_along_worst_axis_1e-16_ohm_m2": 92.9, "spin_polarisation_of_current_percent": 22}, "ground_state": {"method": "r²SCAN+rVV10", "program": "dft", "energy_above_hull_meV_per_atom": 11, "magnetic_order": "ferromagnetic"}, "notes_on_the_results": {"notes": ["The plasma frequency is 2.00 eV along b, 1.90 along c and 1.07 along a, with a root mean square of 1.71.", "The resistivity times λ is 34.0 × 10⁻¹⁶ Ω m² along b, 38.3 along c and 92.9 along a, with a harmonic mean of 45.3.", "The mean plasma frequency is 1.34 eV for the majority spin and 1.06 eV for the minority spin, which add in squares. In these sums the two spins have 0.46 and 0.10 states per eV and atom, with root-mean-square velocities of 2.05 and 3.49 × 10⁵ m/s. With one relaxation time, the current's spin polarisation is 22%, in favour of the majority spin.", "The remaining notes are on the crystal's structure and ground state.", "DFT often gives a metal weak moments that the real one lacks, so this one's may not be real."]}, "run_times": {"this_property": ["r²SCAN+rVV10 single point with band energies, 7 runs (18 atoms, 200 k-points, spin-polarised): from 47 s (bands at 36 k-points) to 2.8 min (bands at 320 k-points) on 16 vCPUs (AMD EPYC), summing to 13 min.", "BoltzTraP2, band interpolation and Boltzmann transport, 4 runs (18 atoms, 16 bands): from 3 s (36 irreducible k-points) to 5 s (552 irreducible k-points) on 4 vCPUs (AMD EPYC), summing to 15 s.", "Together these used 3.6 vCPU-hours."]}}